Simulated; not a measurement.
{"formula": "C2H10CrN2O4", "space_group": "P2_12_12_1", "property": "electric field gradients and quadrupole couplings", "method": {"name": "r²SCAN+U+rVV10 (U = 1 eV on Cr)", "program": "dft", "known_error": "In our tests on 74 crystals, none a known magnet or with a U, 83 quadrupole couplings lay typically 10% from the measured ones, but small ones can be far off, and in four salts with nearly degenerate d orbitals Fe's Mössbauer splittings were mostly 1.6 to 3 times too large."}, "notes": ["The gradients are for atoms at rest. Vzz is the tensor's principal value of largest size. A coupling is the size of eQVzz/h, for the isotope's tabulated quadrupole moment Q (Stone, IAEA, INDC(NDS)-0833, 2021). A site's number counts its element's sites in the structure's order.", "Our tests had no ²H, and no ¹⁴N in a molecule. Where water or a CH₃, NH₃ or NH₄ group turns, a measured coupling is an average, and can be far smaller.", "The remaining notes are on the crystal's structure and ground state.", "In our tests on oxides, the gap in r²SCAN with a U missed measured ones by 0.5 eV on average, and was about as often too wide as too narrow."], "caution": "Some of these results are doubtful; see the notes after them.", "values": {"sites": {"N1": {"Vzz_1e21_V_per_m2": 2.81, "asymmetry": 0.1, "Vzz_axis": "towards a neighbouring C", "isotope": "14N", "quadrupole_coupling_size_MHz": 1.39, "highest_NQR_line_MHz": 1.07}, "N2": {"Vzz_1e21_V_per_m2": 2.85, "asymmetry": 0.09, "Vzz_axis": "towards a neighbouring C", "isotope": "14N", "quadrupole_coupling_size_MHz": 1.41, "highest_NQR_line_MHz": 1.09}, "H1": {"Vzz_1e21_V_per_m2": 2.48, "asymmetry": 0.05, "isotope": "2H", "quadrupole_coupling_size_MHz": 0.171, "highest_NQR_line_MHz": 0.131}, "H2": {"Vzz_1e21_V_per_m2": 2.41, "asymmetry": 0.04, "isotope": "2H", "quadrupole_coupling_size_MHz": 0.166, "highest_NQR_line_MHz": 0.126}, "H3": {"Vzz_1e21_V_per_m2": 2.38, "asymmetry": 0.05, "isotope": "2H", "quadrupole_coupling_size_MHz": 0.165, "highest_NQR_line_MHz": 0.126}, "H4": {"Vzz_1e21_V_per_m2": 2.41, "asymmetry": 0.04, "isotope": "2H", "quadrupole_coupling_size_MHz": 0.167, "highest_NQR_line_MHz": 0.127}, "H5": {"Vzz_1e21_V_per_m2": 2.68, "asymmetry": 0.06, "isotope": "2H", "quadrupole_coupling_size_MHz": 0.185, "highest_NQR_line_MHz": 0.142}, "H6": {"Vzz_1e21_V_per_m2": 2.7, "asymmetry": 0.07, "isotope": "2H", "quadrupole_coupling_size_MHz": 0.187, "highest_NQR_line_MHz": 0.143}, "H7": {"Vzz_1e21_V_per_m2": 2.27, "asymmetry": 0.05, "isotope": "2H", "quadrupole_coupling_size_MHz": 0.157, "highest_NQR_line_MHz": 0.12}, "H8": {"Vzz_1e21_V_per_m2": 2.48, "asymmetry": 0.05, "isotope": "2H", "quadrupole_coupling_size_MHz": 0.172, "highest_NQR_line_MHz": 0.131}, "H9": {"Vzz_1e21_V_per_m2": 2.59, "asymmetry": 0.08, "isotope": "2H", "quadrupole_coupling_size_MHz": 0.179, "highest_NQR_line_MHz": 0.138}, "H10": {"Vzz_1e21_V_per_m2": 2.66, "asymmetry": 0.09, "isotope": "2H", "quadrupole_coupling_size_MHz": 0.184, "highest_NQR_line_MHz": 0.142}, "Cr": {"Vzz_1e21_V_per_m2": 1.54, "asymmetry": 0.73, "isotope": "53Cr", "quadrupole_coupling_size_MHz": 5.57, "highest_NQR_line_MHz": 3.02}, "C1": {"Vzz_1e21_V_per_m2": 3.5, "asymmetry": 0.35}, "C2": {"Vzz_1e21_V_per_m2": 3.49, "asymmetry": 0.43}, "O1": {"Vzz_1e21_V_per_m2": 2.28, "asymmetry": 0.9, "isotope": "17O", "quadrupole_coupling_size_MHz": 1.41, "highest_NQR_line_MHz": 0.38}, "O2": {"Vzz_1e21_V_per_m2": 3.56, "asymmetry": 0.4, "isotope": "17O", "quadrupole_coupling_size_MHz": 2.2, "highest_NQR_line_MHz": 0.642}, "O3": {"Vzz_1e21_V_per_m2": 3.4, "asymmetry": 0.39, "isotope": "17O", "quadrupole_coupling_size_MHz": 2.11, "highest_NQR_line_MHz": 0.615}, "O4": {"Vzz_1e21_V_per_m2": 2.85, "asymmetry": 0.8, "isotope": "17O", "quadrupole_coupling_size_MHz": 1.76, "highest_NQR_line_MHz": 0.481}}}, "structure": {"cell": {"a": 6.472, "b": 8.748, "c": 11.824}, "sites": [["N", "4a", 0.0334, 0.1495, 0.3088], ["N", "4a", 0.0505, 0.1145, 0.9106], ["H", "4a", 0.059, 0.661, 0.1197], ["H", "4a", 0.0361, 0.6187, 0.5152], ["H", "4a", 0.059, 0.6443, 0.2634], ["H", "4a", 0.0493, 0.6277, 0.6579], ["H", "4a", 0.0523, 0.9184, 0.3518], ["H", "4a", 0.0583, 0.8822, 0.8671], ["H", "4a", 0.1315, 0.2438, 0.2993], ["H", "4a", 0.1521, 0.2066, 0.9117], ["H", "4a", 0.2107, 0.9758, 0.2353], ["H", "4a", 0.2195, 0.9341, 0.9823], ["Cr", "4a", 0.1609, 0.5108, 0.8923], ["C", "4a", 0.1552, 0.0069, 0.3194], ["C", "4a", 0.1646, 0.9686, 0.8992], ["O", "4a", 0.0713, 0.9448, 0.6041], ["O", "4a", 0.1767, 0.639, 0.3937], ["O", "4a", 0.202, 0.6096, 0.775], ["O", "4a", 0.2092, 0.6179, 0.0016]], "relaxed_in": "r²SCAN+U+rVV10 (U = 1 eV on Cr)", "starting_structure": "a measured one from the Crystallography Open Database"}, "ground_state": {"method": "r²SCAN+U+rVV10", "program": "dft", "energy_above_hull_meV_per_atom": 198, "magnetic_order": "none"}, "notes_on_the_results": {"notes": ["By Löwdin's projections, N1's p orbital along the axis of Vzz holds 1.26 electrons, and the two across it 1.42 each on average; N2's p orbital along the axis of Vzz holds 1.26 electrons, and the two across it 1.42 each on average. These counts move charge from anions to cations, so they compare only between sites with like neighbours, and to about 0.03 electron. In our tests an imbalance of under 0.2 electron followed the gradient poorly.", "Where the asymmetry is near 1, Vzz's sign and axis say little.", "The remaining notes are on the crystal's structure and ground state.", "Its volume ends 5% smaller than in the measured structure from which it began. The calculation leaves out thermal and zero-point expansion."]}, "run_times": {"this_property": ["r²SCAN+U+rVV10 single point with electric field gradients (76 atoms, 72 k-points): 52 s on 16 vCPUs (AMD EPYC).", "r²SCAN+U+rVV10 single point (76 atoms, 72 k-points): 64 s on 16 vCPUs (AMD EPYC).", "Together these used 31 vCPU-minutes."]}}